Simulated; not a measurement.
{"formula": "Rb2Pu3RuO12", "space_group": "P2", "property": "relaxed structure and formation energy", "method": {"name": "r²SCAN", "program": "dft", "known_error": "On compounds of Pa to Cm in our tests, with or without rVV10, it missed over 50 measured formation enthalpies by 0.07 to 0.08 eV per atom and 147 volumes by 2.2% on average."}, "notes": ["A learned potential took the relaxation's first steps, and DFT finished it. No distortion of lower symmetry was looked for, except any that an order of spins or orbitals brings, so the crystal may be unstable against one.", "The values with spin–orbit coupling rest on a further run, with no atom moved and the spins started along c. All the others leave it out. With Pa to Cm we haven't tested the coupling's effect on the formation energy against measurement, and it can differ much between functionals and between programs.", "The hull is built from a list of measured and predicted phases of these elements, in the same method. Most of those were relaxed by a learned potential and then loosely by DFT, which in a few left the potential's cell as it was.", "In our tests the cohesive energies of 22 transition metals missed by 0.4 eV per atom on average, and a compound carries its elements' errors in proportion.", "In our tests the cohesive energies of Th to Cm missed by up to 1 eV per atom.", "The density takes Pu's mass number as 244.", "A label such as Rb1 counts that element's sites, in the structure's order.", "Our list of phases has no other structure of this formula, so none was compared.", "A partly filled 5f shell has several states in r²SCAN, and a calculation can end in one that is up to 0.1 eV per atom above the lowest, with another gap and another ranking of the magnetic orders. An order of the 5f electrons can distort a crystal far more here than it really does: in our tests it strained a cubic one by 3.5%.", "The moments on plutonium are the spins alone, without the orbital moment, which opposes the spin and is usually as large or larger. The real moments on plutonium, and their order, may be quite different, or they may vanish.", "Plutonium has no stable isotope, so this crystal is radioactive.", "The magnetic orders were compared without spin–orbit coupling, which is strong on Ru, and can change which is lowest.", "r²SCAN can choose the wrong magnetic order, or give one to a crystal that really has none."], "caution": "Some of these results are doubtful; see the notes after them.", "values": {"formation_energy_eV_per_atom": -2.306, "energy_above_hull_meV_per_atom": 98, "cohesive_energy_eV_per_atom": 5.17, "band_gap_eV": 0.42, "gap_is_direct": false, "least_direct_gap_eV": 0.49, "density_g_per_cm3": 6.29, "volume_Å3_per_atom": 17.53, "magnetic_order": "ferromagnetic", "kind_of_order_is_decided_in_this_method": true, "net_moment_μB_per_formula_unit": 10.0, "formation_energy_with_spin_orbit_eV_per_atom": -2.379, "band_gap_with_spin_orbit_eV": 0.33, "dimensions_of_bonding": 3, "is_polar": true, "nearest_neighbours_Å": {"Ru–O": 1.84, "Pu–O": 1.95, "Rb–O": 3.02}, "neighbours": {"Rb1": "14 O at 3.07 to 3.90 Å [1 more O at 3.92 Å]", "Rb2": "11 O at 3.02 to 3.75 Å [3 more O at 3.87 to 3.92 Å]", "Pu1 and Pu2": "6 O at 2.04 to 2.19 Å [PuO₆ octahedron, angles 85 to 96°]", "Pu3": "6 O at 1.95 to 2.15 Å [PuO₆ octahedron, uneven bonds]", "Pu4": "6 O (4 at 1.97 to 2.00 and 2 at 2.25 to 2.26 Å) [PuO₆ octahedron, uneven bonds]", "Ru1 and Ru2": "6 O at 1.84 to 2.03 Å [RuO₆ octahedron, uneven bonds, angles 86 to 98°]", "O1": "2 Pu at 2.06 and 2.15 Å (135° apart) and 2 Rb at 3.02 and 3.67 Å", "O2 and O9": "1 Ru at 1.84 to 2.03 Å, 1 Pu at 1.97 to 2.15 Å and 2 Rb at 3.60 to 3.76 Å", "O3 and O12": "2 Pu at 2.00 to 2.19 Å (134 to 135° apart) and 2 Rb at 3.35 to 3.53 Å", "O4, O7 and O11": "1 Pu at 1.97 to 2.15 Å, 1 Ru at 1.84 to 2.03 Å and 1 Rb at 3.13 to 3.19 Å", "O5 and O8": "2 Pu (1 at 1.95 and 1 at 2.25 to 2.26 Å) (136 to 137° apart) and 2 Rb at 3.54 to 3.62 Å", "O6": "1 Ru at 1.94 Å, 1 Pu at 2.04 Å and 2 Rb at 3.19 and 3.62 Å", "O10": "2 Pu at 2.00 and 2.19 Å (134° apart) and 1 Rb at 3.07 Å"}, "shortest_distances_of_other_pairs_Å": {"Pu–Ru": 3.71, "Pu–Pu": 3.85}, "lowest_mixture_of_other_formulas": [{"formula": "PuO2", "space_group": "Fm-3m", "share_of_atoms": 0.333, "formation_energy_eV_per_atom": -3.581, "structure_is_from": "the Materials Project"}, {"formula": "RbPuO4", "space_group": "P2_1/c", "share_of_atoms": 0.333, "formation_energy_eV_per_atom": -2.411, "structure_is_by_analogy": true}, {"formula": "RbRuO4", "space_group": "I4_1/a", "share_of_atoms": 0.333, "formation_energy_eV_per_atom": -1.221, "structure_is_by_analogy": true}], "energy_above_that_mixture_meV_per_atom": 98}, "structure": {"cell": {"a": 7.429, "b": 7.813, "c": 10.879, "beta": 91.79}, "sites": [["Rb", "2e", 0.2432, 0, 0.356], ["Rb", "2e", 0.2556, 0.4864, 0.1465], ["Pu", "1a", 0, 0.0307, 0], ["Pu", "1d", 0.5, 0.5368, 0.5], ["Pu", "2e", 0.25, 0.2847, 0.7494], ["Pu", "2e", 0.2501, 0.7851, 0.7499], ["Ru", "1b", 0, 0.5344, 0.5], ["Ru", "1c", 0.5, 0.0367, 0], ["O", "2e", 0.0474, 0.2288, 0.8677], ["O", "2e", 0.0483, 0.3683, 0.6161], ["O", "2e", 0.0495, 0.8335, 0.8626], ["O", "2e", 0.0698, 0.7239, 0.6205], ["O", "2e", 0.2394, 0.0554, 0.6785], ["O", "2e", 0.2397, 0.5505, 0.4354], ["O", "2e", 0.2604, 0.0252, 0.065], ["O", "2e", 0.2609, 0.5137, 0.8204], ["O", "2e", 0.4302, 0.8502, 0.8782], ["O", "2e", 0.4486, 0.7385, 0.6343], ["O", "2e", 0.4503, 0.2048, 0.8849], ["O", "2e", 0.4557, 0.3412, 0.6346]], "relaxed_in": "r²SCAN", "before_relaxation": {"source": "a calculated one from the Alexandria database", "space_group": "R-3m", "cell": {"a": 7.813, "c": 18.033}, "sites": [["Rb", "6c", 0, 0, 0.3687], ["Pu", "9d", 0.5, 0, 0.5], ["Ru", "3a", 0, 0, 0], ["O", "18h", 0.1212, 0.8788, 0.9387], ["O", "18h", 0.1273, 0.8727, 0.1946]]}}, "notes_on_the_results": {"notes": ["The crystal's relaxation began in space group R-3m with 18 atoms in the primitive cell, and didn't keep that symmetry.", "Through its 6 O, each Pu shares corners with 4 Pu (Pu–O–Pu 134 to 137°) and 2 Ru. Through its 6 O, each Ru shares corners with 6 Pu. That count leaves out Rb.", "The formation energy is relative to bcc Rb, distorted δ-Pu (not its usual form, antiferromagnetic in r²SCAN, unlike the real metal), hcp Ru and O₂ molecules.", "The band gap is indirect, from a point near k = (0.5, 0.3, −0.5) to Γ. Both edges of the gap belong to the majority spin. The least direct gap within one spin lies at the zone-boundary point k = (0.5, 0, −0.5). r²SCAN puts the filled 5f levels of plutonium too high and the empty ones too low, so the real gap may be much wider than r²SCAN's, as it was by 1.5 to 2 eV in our tests of three dioxides. Here k is in the reciprocal axes of the conventional cell.", "Spin–orbit coupling changes the gap by at most a third, and on average narrows the direct gaps by under a third of the least one, so the bands are taken not to be inverted by it. Its band edges weren't searched for again with spin–orbit coupling, so its gap with that may be too wide."]}, "run_times": {"relaxation_and_ground_state": ["The learned potential PET-OMat, first guess at the structure, which DFT may not use (18 atoms): 6 s on 4 vCPUs (AMD EPYC).", "r²SCAN single point, 4 runs (18 atoms): from 42 s (4×4×4 k-mesh, light settings) to 3.7 min (3×3×3 k-mesh, spin-polarised) on 4 vCPUs (Intel Xeon), summing to 7.3 min.", "r²SCAN single point, 23 runs (spin-polarised): from 34 s (18 atoms, 3×3×3 k-mesh) to 28 min (36 atoms, 75 k-points) on 16 vCPUs, summing to 1.8 h.", "r²SCAN relaxation, 7 runs (spin-polarised): from 78 s (18 atoms, 5×5×5 k-mesh, 7 steps) to 46 min (36 atoms, 36 k-points, 15 steps) on 16 vCPUs, summing to 2.2 h.", "r²SCAN relaxation, unconverged (36 atoms, 36 k-points, spin-polarised, 30 steps): 71 min on 16 vCPUs (Intel Xeon).", "r²SCAN single point with band energies, 4 runs (36 atoms, spin-polarised): from 9.0 min (24 k-points, bands at 19 k-points) to 44 min (75 k-points, bands at 97 k-points) on 16 vCPUs, summing to 86 min.", "r²SCAN+SOC single point with band energies (36 atoms, 24 k-points, bands at 19 k-points): 45 min on 16 vCPUs (Intel Xeon).", "Together these used 118 vCPU-hours."]}}